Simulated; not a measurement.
{"formula": "RbLaS2", "space_group": "R-3m", "property": "electric field gradients and quadrupole couplings", "method": {"name": "r²SCAN+rVV10", "program": "dft", "known_error": "In our tests on 74 crystals, 83 quadrupole couplings of various elements lay typically 10% from the measured ones, and within 25% four times in five, though small ones can be far off."}, "notes": ["The gradients are for atoms at rest. Vzz is the tensor's principal value of largest size. A coupling is the size of eQVzz/h, for the isotope's tabulated quadrupole moment Q (Stone, IAEA, INDC(NDS)-0833, 2021).", "The remaining notes are on the crystal's structure and ground state.", "The gap in r²SCAN+rVV10 is typically 20 to 30% too narrow, by our tests."], "values": {"sites": {"Rb": {"Vzz_1e21_V_per_m2": -4.56, "asymmetry": 0.0, "isotope": "87Rb", "quadrupole_coupling_size_MHz": 14.7, "highest_NQR_line_MHz": 7.36}, "La": {"Vzz_1e21_V_per_m2": 6.26, "asymmetry": 0.0, "Vzz_axis": "along c", "isotope": "139La", "quadrupole_coupling_size_MHz": 31.2, "highest_NQR_line_MHz": 6.68}, "S": {"Vzz_1e21_V_per_m2": 0.33, "asymmetry": 0.0, "isotope": "33S", "quadrupole_coupling_size_MHz": 0.552, "highest_NQR_line_MHz": 0.276}}}, "structure": {"cell": {"a": 4.296, "c": 22.793}, "sites": [["Rb", "3a", 0, 0, 0], ["La", "3b", 0, 0, 0.5], ["S", "6c", 0, 0, 0.2337]], "relaxed_in": "r²SCAN+rVV10", "starting_structure": "a measured one from the Crystallography Open Database"}, "ground_state": {"method": "r²SCAN+rVV10", "program": "dft", "energy_above_hull_meV_per_atom": 0, "magnetic_order": "none"}, "run_times": {"this_property": ["r²SCAN+rVV10 single point with electric field gradients (4 atoms, 392 k-points): 7 s on 4 vCPUs (AMD EPYC)."]}}